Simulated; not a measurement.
{"formula": "CrF2", "space_group": "P2_1/c", "property": "vacancy", "of": {"defect": "Cr vacancy", "charge": 0}, "method": {"name": "r²SCAN+U (U = 1 eV on Cr) supercell, relaxed in a fixed cell", "program": "dft", "known_error": ""}, "notes": ["It is in a ferromagnetic supercell of 72 atoms that repeats every 10.6 Å.", "With a U, the energy of elemental Cr has a shift that is fitted to measured formation enthalpies.", "Only the neutral defect was calculated, though in a crystal with a gap a charged one may cost less.", "The remaining notes are on the crystal's structure and ground state.", "In our tests on five chlorides and bromides, the gap in r²SCAN with a U was up to 1.5 eV too narrow. We have tested no fluoride, whose gap may be several eV too narrow.", "r²SCAN+U can choose the wrong magnetic order, or give one to a crystal that really has none."], "caution": "Some of these results are doubtful; see the notes after them.", "structure": {"cell": {"a": 3.57, "b": 4.679, "c": 5.533, "beta": 122.04}, "sites": [["Cr", "2a", 0, 0, 0], ["F", "4e", 0.2473, 0.1969, 0.7949]], "relaxed_in": "r²SCAN+U (U = 1 eV on Cr)", "starting_structure": "a measured one from the Crystallography Open Database"}, "values": {"formation_energy_with_its_atom_put_in_its_element_eV": 1.72, "element_as": "Cr's fitted energy", "change_of_net_moment_muB": -6.0}, "ground_state": {"method": "r²SCAN+U", "program": "dft", "energy_above_hull_meV_per_atom": 14, "magnetic_order": "ferromagnetic"}, "notes_on_the_results": {"notes": ["Relaxing moves the nearest atoms: 4 F by 0.22 to 0.55 Å outwards. The distances that shorten by 0.4 Å or more, to under 3.6 Å, are 2 Cr–F from 2.47 to 1.91 Å, 1 Cr–F from 2.47 to 2.06 Å, 1 Cr–F from 4.07 to 3.53 Å, 3 F–F from 3.18 to 2.72 Å, 1 F–F from 3.57 to 2.86 Å and 3 F–F from 3.57 to 3.02 Å.", "The crystal's gap in r²SCAN+U is 1.97 eV, and the vacancy leaves 1.0 electrons in it, about 0.4 eV above the valence band, and 4.0 empty states in it, about 1.0 eV above the valence band (from 0.8 to 1.3 eV in this cell). Further filled levels lie up to about 0.2 eV above the valence band.", "If Cr's charge in the crystal is +2, as was assumed, its vacancy leaves two holes. A U can hold them on single atoms, so relaxations were started with them on chosen atoms, and with none chosen. In the lowest, they go mainly to 1 Cr at 3.6 Å and 1 Cr at 3.9 Å from the empty site. The moment within those atoms' spheres is 2.5 μB, against 3.1 in the crystal. Of the three starts, two ended in that state. The start with none chosen ended with them partly on 2 Cr at 3.6 Å and 2 Cr at 3.9 Å, 0.15 eV higher. No start put a lone hole on a single anion. Other placements may be lower.", "One F lies 6.3 Å away, about as far as the supercell reaches, yet its bond to one Cr, which is 6.0 Å from the defect, goes from 1.99 to 2.13 Å. So the distortion may be that of the defect and its copies together, and a lone one's may differ. A learned potential (PET-OMat) gave DFT its first guess, and found no other low minimum by pushing the atoms around this vacancy. Four further starting structures for DFT had a new bond between two of the vacancy's anions, or one anion moved into the empty site. Those gave no clearly lower form. Also relaxed: the same site from a starting structure with bonded anions, 0.06 eV higher (its largest move is F's 0.71 Å, its shortest new contact is Cr–F at 1.90 Å and its highest filled level lies about 0.4 eV above the valence band).", "The crystal lies above a mixture that has elemental Cr, so Cr's chemical potential in it may be above the element's, which would raise the energy by as much.", "The remaining notes are on the crystal's structure and ground state.", "The lowest calculated mixture of competing phases rests on the fitted energy of Cr, with which that metal's compounds are usually off by 0.1 eV for each of its atoms, and seldom by over 0.3. Alloys and other metal-rich compounds of Cr are left out in r²SCAN+U, and one of them might lower the mixture."]}, "run_times": {"this_property": ["The learned potential PET-OMat, relaxations of a supercell with a vacancy (71 atoms, 1 defect position): 95 s on 16 vCPUs (AMD EPYC).", "r²SCAN+U relaxation in a fixed cell, 16 runs (9 k-points, spin-polarised): from 74 s (71 atoms, 8 steps) to 6.2 min (71 atoms, 24 steps) on 16 vCPUs (AMD EPYC), summing to 62 min.", "r²SCAN+U single point, 2 runs (6 atoms, spin-polarised): 8 s (108 k-points) and 8 s (192 k-points) on 4 vCPUs (AMD EPYC).", "r²SCAN+U single point, 2 runs (71 atoms, 16 k-points, spin-polarised): 66 to 80 s each on 16 vCPUs (AMD EPYC).", "Together these used 18 vCPU-hours.", "Its runs, timed or not, include those on the perfect crystal, but not any shared ones behind its element's energy."]}}